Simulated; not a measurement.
{"formula": "Ta3Mo2Cr", "space_group": "Cmmm", "property": "relaxed structure and formation energy", "method": {"name": "r²SCAN", "program": "dft", "known_error": "On magnetic metals in our tests, it missed measured formation enthalpies by 0.08 eV per atom and volumes by 2% on average. Its competing phases and elements may have used any of our builds. Put on one zero, their energies agreed within 0.13 meV per atom in nine of ten, but about one magnetic run in fifty ended in another state."}, "notes": ["A learned potential took the relaxation's first steps, and DFT finished it. No distortion of lower symmetry was looked for, except any that an order of spins or orbitals brings, so the crystal may be unstable against one.", "The values with spin–orbit coupling rest on a further run, with no atom moved and the spins started along c. All the others leave it out.", "The hull is built from a list of measured and predicted phases of these elements, in the same method. Most of those were relaxed by a learned potential and then loosely by DFT, which in a few left the potential's cell as it was.", "In our tests the cohesive energies of 22 transition metals missed by 0.4 eV per atom on average, and a compound carries its elements' errors in proportion.", "The states at the Fermi level are averaged over about 0.1 eV.", "A label such as Ta1 counts that element's sites, in the structure's order.", "The formation energy is relative to bcc Ta, bcc Mo and antiferromagnetic bcc Cr.", "Our list of phases has no other structure of this formula, so none was compared.", "r²SCAN puts the magnetic metals Cr, Fe and Co too low in energy beside many of their compounds, so one that has been made can seem unstable, most of all where that element is among its competing phases. In our tests, the formation energies of CoSb, Co₂P, Zr₂Co, HfCo₂, FeGe, FeSi and Cr₃Si lay about 0.1 to 0.2 eV per atom above measured ones, but those of Pt's alloys with Cr or Fe (CrPt₃, FePt, FePt₃ and Fe₃Pt) lay about as far below.", "r²SCAN can give a metal moments that are too large, or that the real one lacks, and can choose the wrong order."], "values": {"formation_energy_eV_per_atom": -0.086, "energy_above_hull_meV_per_atom": 62, "cohesive_energy_eV_per_atom": 6.52, "band_gap_eV": 0.0, "states_at_fermi_level_per_eV_per_atom": 0.7, "unenhanced_sommerfeld_coefficient_mJ_per_K2_per_mol_of_atoms": 1.64, "density_g_per_cm3": 13.45, "volume_Å3_per_atom": 16.19, "magnetic_order": "antiferromagnetic", "kind_of_order_is_decided_in_this_method": true, "net_moment_μB_per_formula_unit": 0.0, "formation_energy_with_spin_orbit_eV_per_atom": -0.094, "band_gap_with_spin_orbit_eV": 0.0, "states_at_fermi_level_with_spin_orbit_per_eV_per_atom": 0.68, "dimensions_of_bonding": 3, "is_polar": false, "nearest_neighbours_Å": {"Ta–Cr": 2.7, "Ta–Mo": 2.75}, "neighbours": {"Ta1": "6 Mo (2 at 2.75, 2 at 2.76 and 2 at 2.77 Å), 2 Cr at 2.81 Å and 6 Ta (1 at 3.17, 1 at 3.19 and 4 at 3.20 Å)", "Ta2": "3 Cr (1 at 2.70 and 2 at 2.75 Å), 5 Mo (3 at 2.76, 1 at 2.77 and 1 at 2.78 Å) and 6 Ta (1 at 3.16, 2 at 3.17 and 3 at 3.20 Å)", "Mo1": "8 Ta (4 at 2.76 and 4 at 2.78 Å) and 6 Mo (2 at 3.18 and 4 at 3.19 Å)", "Mo2": "8 Ta (4 at 2.75 and 4 at 2.77 Å), 2 Mo at 3.18 Å and 4 Cr at 3.23 Å", "Mo3": "8 Ta (6 at 2.76 and 2 at 2.77 Å), 2 Cr at 3.18 Å and 4 Mo at 3.19 Å", "Cr": "8 Ta (2 at 2.70, 4 at 2.75 and 2 at 2.81 Å), 2 Cr at 3.11 Å and 4 Mo (2 at 3.18 and 2 at 3.23 Å)"}, "lowest_mixture_of_other_formulas": [{"formula": "Ta3Mo2", "space_group": "R-3m", "share_of_atoms": 0.833, "formation_energy_eV_per_atom": -0.177, "structure_is_from": "Alexandria"}, {"formula": "Cr", "share_of_atoms": 0.167}], "energy_above_that_mixture_meV_per_atom": 62}, "structure": {"cell": {"a": 4.501, "b": 13.569, "c": 6.361}, "sites": [["Ta", "4k", 0, 0, 0.2511], ["Ta", "8n", 0, 0.3325, 0.2517], ["Mo", "2b", 0.5, 0, 0], ["Mo", "2c", 0.5, 0, 0.5], ["Mo", "4i", 0, 0.1669, 0], ["Cr", "4j", 0, 0.171, 0.5]], "relaxed_in": "r²SCAN", "before_relaxation": {"source": "a calculated one from the Alexandria database", "space_group": "Cmmm", "cell": {"a": 4.511, "b": 13.54, "c": 6.384}, "sites": [["Ta", "4k", 0, 0, 0.2535], ["Ta", "8n", 0, 0.3314, 0.256], ["Mo", "2b", 0.5, 0, 0], ["Mo", "2c", 0.5, 0, 0.5], ["Mo", "4i", 0, 0.1666, 0], ["Cr", "4j", 0, 0.1683, 0.5]]}}, "run_times": {"relaxation_and_ground_state": ["The learned potential PET-OMat, first guess at the structure, which DFT may not use (12 atoms): 8 s on 4 vCPUs (AMD EPYC).", "r²SCAN single point, 9 runs (12 atoms): from 24 s (162 k-points, light settings) to 72 s (162 k-points, spin-polarised, light settings) on 4 vCPUs (Intel Xeon), summing to 5.9 min.", "r²SCAN single point, 17 runs (spin-polarised): from 8 s (24 atoms, 80 k-points, light settings) to 86 s (24 atoms, 100 k-points, light settings) on 16 vCPUs, summing to 11 min.", "r²SCAN relaxation, 7 runs (spin-polarised): from 15 s (12 atoms, 200 k-points, 7 steps) to 2.8 min (24 atoms, 240 k-points, 4 steps) on 16 vCPUs, summing to 7.0 min.", "r²SCAN single point (24 atoms, 96 k-points, spin-polarised, light settings): 54 s on 16 vCPUs (Intel Xeon).", "r²SCAN single point with band energies (24 atoms, 240 k-points, bands at 118 k-points, spin-polarised): 2.5 min on 16 vCPUs (Intel Xeon).", "r²SCAN single point with density of states (24 atoms, 81 k-points, 648-point k-mesh for the density of states, spin-polarised): 94 s on 16 vCPUs (Intel Xeon).", "r²SCAN+SOC single point with density of states (24 atoms, 81 k-points, 648-point k-mesh for the density of states): 4.1 min on 16 vCPUs (Intel Xeon).", "Together these used 7.5 vCPU-hours."]}}